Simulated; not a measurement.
{"material": "amorphous C₇₉H₂₁ at 2.171 g/cm³", "nominal_atomic_percent": {"C": 79.0, "H": 21.0}, "how_its_cells_were_made": "Learned potentials (NEPs) cooled 6 melts of about 114 atoms (starting temperature 4000 K) at 35 to 560 K/ps, at the stated density. Of several coolings of each, the amorphous one of lowest energy was annealed by the learned potential PET-MAD. The amorphous ones were 5 from NEP89. VASP, in r²SCAN+rVV10 without spin, then relaxed each glass's atoms at 0 K. Springs hindered gas molecules from forming while it was hot. The density is an input. So fast a quench leaves far more dangling bonds than a real film has, and the composition may really crystallise or unmix.", "remarks": ["Some of these results are doubtful; see the notes after them."], "cells": 5, "density": {"method": "It's an input.", "g_per_cm3": 2.17}, "pressure": {"method": "The static pressure at that density, in r²SCAN+rVV10 by our DFT code.", "known_error": "It was within 1.5 GPa of VASP's in 19 films. It depends on the quench, and isn't a prediction of a deposited film's stress.", "gpa": 2.0}, "thermal_conductivity": {"method": "Calculated by the harmonic theory of Allen and Feldman, in r²SCAN+rVV10 without spin, by our plane-wave PAW DFT code. That relaxed each cell's atoms again at its volume, to 0.003 eV/Å, and found its force constants by perturbation theory, at 500 eV and the k-point (¼, ¼, ¼). They were interpolated to 4×4×4 wavevectors. The long-ranged forces of the Born charges are left out in every cell, and the levels there are smeared by 0.05 eV. A mode's diffusivity sums its couplings to the others by the heat flux, and we gave that sum's delta function a Gaussian's standard deviation of 2.7 to 2.8 meV, which is four spacings of the lower half of the modes. The modes have Bose–Einstein statistics, and the structure is frozen at every temperature. Anharmonicity, the long free paths of sound waves, any electrons' heat and a film's interfaces are left out.", "known_error": "It failed its check, and can read far too low. For 17 films of silicon nitride, silicon and carbon at room temperature, it gave a median 0.7 of the measured value, and 0.4 to 1.0 for eight in ten. It told them apart no better than one constant does. Hydrogenated silicon came out at a third of the measured value, and a bulk diamond-like carbon at under a tenth. Three carbon films read 0.8 to 1.5 at room temperature, and 0.4 to 0.9 at 100 K.", "numerical_tests": "In tests on ten networks' cells, more k-points moved the value at 300 K by 1% or less, and the Born charges' forces by up to 3%. Twice the atoms raised silicon's by 11%. VASP's force constants, with our own sum, agreed within about 1% in one cell.", "cautions": ["Some of these results are doubtful; see the notes after them."], "at_300_k_w_per_m_k": 1.45, "its_standard_error_over_the_cells": 0.03, "by_cell_at_300_k_w_per_m_k": {"1": 1.39, "2": 1.4, "3": 1.57, "4": 1.42, "5": 1.46}, "thermal_diffusivity_at_300_k_mm2_per_s": 0.808, "by_temperature_w_per_m_k": {"100 K": 0.388, "150 K": 0.686, "200 K": 0.974, "250 K": 1.23, "300 K": 1.45, "400 K": 1.77, "500 K": 1.99, "600 K": 2.13}, "notes_on_the_results": {"cautions": ["In every cell, halving or doubling the Gaussian changes the value at 100 K by 15 to 22%.", "Cell 5: Its response to a field was very uneven, or off by over 10% by the program's estimate, so it was run again without the field."]}}, "minimum_thermal_conductivity": {"method": "Cahill and Pohl's formula, for comparison, with the speeds of sound from Voigt's averages of VASP's r²SCAN+rVV10 elastic constants. For those a learned potential proposed how the ions follow a strain.", "known_error": "For 17 films, the value at 300 K was a median 0.75 of the measured one, and 0.55 to 1.5 for eight in ten. It told them apart no better than one constant does.", "longitudinal_and_transverse_speeds_km_per_s": [11.6, 6.78], "at_300_k_w_per_m_k": 1.9, "at_high_temperature_w_per_m_k": 3.7}, "thermodynamics": {"method": "Our harmonic sums over the same r²SCAN+rVV10 modes of our DFT code, at constant volume.", "known_error": "They weren't checked against measurements. They leave out anharmonicity, expansion, the glass transition and the configurational entropy.", "heat_capacity_j_per_g_k": {"100 K": 0.138, "150 K": 0.289, "200 K": 0.462, "250 K": 0.645, "300 K": 0.825, "400 K": 1.15, "500 K": 1.42, "600 K": 1.63}, "vibrational_entropy_at_300_k_j_per_k_and_mole_of_atoms": 4.91, "zero_point_energy_mev_per_atom": 197.0}, "vibrations": {"method": "Our sums over the same harmonic r²SCAN+rVV10 modes and Allen–Feldman diffusivities of our DFT code, with the cells pooled. A participation ratio is 1 where all atoms share a mode's energy equally.", "known_error": "They weren't checked against measurements. In four cells of various glasses, VASP's wavenumbers agreed within about 5 cm⁻¹ (root mean square). So small a cell describes the lowest band poorly, and overstates a localised mode's participation ratio.", "columns": ["per cent of the modes", "their mean diffusivity in mm²/s", "per cent of the conductivity at 300 K", "their mean participation ratio at Γ"], "by_wavenumber_per_cm": {"0 to 200": [3.2, 1.641, 19.3, 0.32], "200 to 400": [9.7, 0.996, 31.3, 0.41], "400 to 600": [12.4, 0.81, 24.5, 0.45], "600 to 800": [14.8, 0.677, 16.5, 0.44], "800 to 1000": [13.2, 0.435, 5.9, 0.34], "1000 to 1200": [12.5, 0.248, 1.8, 0.28], "1200 to 1400": [15.5, 0.121, 0.6, 0.21], "1400 to 1600": [8.7, 0.063, 0.1, 0.13], "1600 to 1800": [2.8, 0.024, 0.0, 0.05], "1800 to 2000": [0.1, 0.0, 0.0, 0.02], "2000 to 2200": [0.1, 0.0, 0.0, 0.02], "2800 to 3000": [0.6, 0.0, 0.0, 0.01], "3000 to 3200": [4.4, 0.002, 0.0, 0.01], "3200 to 3400": [1.8, 0.001, 0.0, 0.01], "3400 to 3600": [0.1, 0.0, 0.0, 0.01]}}, "notes_on_the_results": {"remarks": ["1 of the 6 melts ended with crystallites or stacked layers, and is left out."]}, "run_times": ["r²SCAN+rVV10 relaxation, perturbation theory and Allen–Feldman sums in our DFT code, 5 runs (114 to 115 atoms): 274 to 417 s each on 16 vCPUs (AMD EPYC).", "r²SCAN+rVV10 relaxation, perturbation theory with a field and Allen–Feldman sums in our DFT code (114 atoms): 482 s on 16 vCPUs (AMD EPYC)."]}